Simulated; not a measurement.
{"formula": "BaAcTcN4", "space_group": "P2_1/m", "property": "orbital make-up of the electronic states", "method": {"name": "r²SCAN, with Löwdin's projections of the states", "program": "our DFT code", "known_error": "In our tests on 61 crystals, our DFT code and VASP agreed within 0.05 eV on a centre and 1 point on a share nine times in ten, but another choice of orbitals often changes a share by 10 to 60% of itself, and typically moves a centre by 0.1 eV, or by 0.3 for an early metal's d and 0.7 for a metal's p."}, "notes": ["Our DFT code projects the states on free atoms' orbitals, made orthogonal by Löwdin's method, and our own script averages over energy, so counts and shares are approximate.", "A shell's centre is the mean energy of the middle 80% of its filled states, over all its element's atoms, and its marks are the means around their 10% and 90% points. Its count includes its share of the bonds, so a formally empty shell has one too.", "What a shell has below the lowest energy that is counted, as in the 2s bands of N, O and F, is left out, so its count can be short.", "Energies are from the valence-band top, and states are counted down to −12 eV, or −17 for Ba 5p. A shell may have gaps between its marks, so its centre is a mean and needn't be a level. Weight in a distant band can pull a mark far out, and the centre too.", "The shares of the highest filled and the lowest empty state are means over any states that are degenerate with them. Those within 0.3 eV can differ, since a flatter band nearby can outweigh that state.", "The rest of the states lies in shells that aren't named, such as most elements' outer s, or in no orbital, as between the atoms. Most metals' empty p shells aren't projected on, so their neighbours' counts and shares take in part of that weight.", "The empty d shell of Ba is projected on for the shares, and not for the counts.", "The d shells of Ba and Ac are wide enough to take in part of the neighbours' states, so their weight in the filled states can be too high.", "The f shell of Ac is empty in the free atom, so its count is mixed in from other states, and its weight in the filled states depends much on the projection.", "r²SCAN puts the empty f levels of Ac too low, so their share of the lowest empty states can be too high.", "These states are calculated without spin–orbit coupling, which would split Ba 5p.", "The remaining notes are on the crystal's structure and ground state.", "The gap in r²SCAN is typically 20 to 30% too narrow, by our tests."], "values": {"filled_shells": {"Ba 5p": {"electrons_per_atom": 5.9, "centre_eV": -11.74, "lower_mark_eV": -12.7, "upper_mark_eV": -11.2}, "Ac 6d": {"electrons_per_atom": 1.4, "centre_eV": -2.15, "lower_mark_eV": -4.6, "upper_mark_eV": -0.7}, "Ac 5f": {"electrons_per_atom": 0.4, "centre_eV": -1.61, "lower_mark_eV": -5.6, "upper_mark_eV": -0.3}, "Tc 4d": {"electrons_per_atom": 4.7, "centre_eV": -3.87, "lower_mark_eV": -5.3, "upper_mark_eV": -3.4}, "N 2p": {"electrons_per_atom": 4.0, "centre_eV": -1.77, "lower_mark_eV": -4.0, "upper_mark_eV": -0.3}}, "shares_within_0.3_eV_of_the_valence_band_top_percent": {"N 2p": 88, "Ac 5f": 3, "Ba 5d": 3, "Ac 6d": 2, "the rest": 4}, "shares_within_0.3_eV_of_the_conduction_band_bottom_percent": {"Tc 4d": 37, "N 2p": 25, "Ba 5d": 17, "Ac 6d": 10, "Ac 5f": 3, "the rest": 8}, "shares_of_the_highest_filled_state_percent": {"N 2p": 88, "Ac 5f": 3, "Ac 6d": 3, "Ba 5d": 2, "the rest": 4}, "shares_of_the_lowest_empty_state_percent": {"Tc 4d": 37, "N 2p": 25, "Ba 5d": 20, "Ac 6d": 8, "Ac 5f": 2, "the rest": 7}}, "structure": {"cell": {"a": 6.296, "b": 5.904, "c": 7.58, "beta": 106.76}, "sites": [["Ba", "2e", 0.218, 0.25, 0.4307], ["Ac", "2e", 0.2753, 0.25, 0.9476], ["Tc", "2e", 0.7337, 0.25, 0.8099], ["N", "2e", 0.9027, 0.25, 0.0451], ["N", "2e", 0.919, 0.25, 0.667], ["N", "4f", 0.4474, 0.5072, 0.2281]], "relaxed_in": "r²SCAN", "starting_structure": "a calculated one from the Alexandria database"}, "ground_state": {"method": "r²SCAN", "program": "our DFT code", "energy_above_hull_meV_per_atom": 0, "magnetic_order": "none"}, "notes_on_the_results": {"notes": ["The highest energy at which Ba 5p holds most of the states is −11.26 eV, with no empty range between that and the next filled states."]}, "run_times": {"this_property": ["Our DFT code, r²SCAN single point with density of states, 2 runs (14 atoms, 80 k-points, 720-point k-mesh for the density of states): 50 to 51 s each on 16 vCPUs (Intel Xeon).", "Of these, the runs added for the analysis of the shells (methods run: r²SCAN) used 13 vCPU-minutes.", "Of these, the runs added for the analysis of the band edges (methods run: r²SCAN) used 14 vCPU-minutes.", "A calculation may also rest on runs that weren't added for it."]}}